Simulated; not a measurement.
{"formula": "Ca4Rh2CuZn", "space_group": "P-6m2", "property": "Bader charges", "method": {"name": "r²SCAN+rVV10, with Bader's analysis of the density", "program": "our DFT code", "known_error": "In our tests on over 100 crystals, our DFT code's and VASP's mean charges of an element differed by 0.01 e in the median, and by about 0.3 e at most, in perchlorates, where our DFT code's match a calculation with all the electrons."}, "notes": ["Sites are numbered by element in the order of the structure's list, and are given only where an element's atoms differ by 0.05 e or more.", "A Bader charge is not an oxidation state: in a salt it's usually smaller, and in an alloy it also counts how the atoms share the space.", "Our own script averages the atoms' charges, and gives any maximum of the density on a bond between two like atoms of a non-metal or metalloid to those atoms.", "Electrons between the atoms, as in an electride, count as an atom's unless the density has a maximum there."], "values": {"mean_charges_e": {"Ca": 1.07, "Rh": -1.63, "Cu": -0.63, "Zn": -0.4}, "charges_of_unlike_sites_e": {"Rh1": -1.52, "Rh2": -1.74}, "mean_basin_volumes_Å3": {"Ca": 25.5, "Rh": 35.7, "Cu": 22.6, "Zn": 22.4}}, "structure": {"cell": {"a": 4.19, "c": 14.372}, "sites": [["Ca", "2g", 0, 0, 0.3701], ["Ca", "2h", "1/3", "2/3", 0.125], ["Rh", "1e", "2/3", "1/3", 0], ["Rh", "1f", "2/3", "1/3", 0.5], ["Cu", "1a", 0, 0, 0], ["Zn", "1d", "1/3", "2/3", 0.5]], "relaxed_in": "r²SCAN+rVV10", "starting_structure": "a calculated one from the Open Quantum Materials Database"}, "ground_state": {"method": "r²SCAN+rVV10", "program": "our DFT code", "energy_above_hull_meV_per_atom": 74, "magnetic_order": "none"}, "run_times": {"this_property": ["Our DFT code, r²SCAN+rVV10 single point with Bader charges (8 atoms, 576 k-points): 71 s on 4 vCPUs (Intel Xeon)."]}}